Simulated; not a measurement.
{"material": "amorphous Si₀.₇Sr₀.₃O₁.₂₄N₀.₃₁ on GaN", "family": "amorphous insulators on GaN and silicon carbide", "design": {"channel": "GaN", "host": "Si", "guest": "Sr", "share": 0.3, "nitrogen": 0.2}, "what": "one periodic stack of amorphous Si₀.₇Sr₀.₃O₁.₂₄N₀.₃₁ and GaN(0001), with two interfaces", "formula": "Ga120Sr14H18N136O65Si33", "method": "Quenched from the melt with the learned potential PET-MAD, and partly relaxed in r²SCAN with the channel's inner planes held. The barriers use this stack's line-up, HSE06 edges for the channel, and dielectric-dependent PBE0 edges for the vibrating glass. The channel is two mirrored halves, whose backs are capped with hydrogen and face each other across a gap.", "check_against_measurements": {"summary": "Barriers for holes were compared with 18 photoemission values from three groups, mostly of simple oxides on GaN. A change of insulator within one group's values was 0.63 eV off, against 1.03 eV for predicting no change, but among the metal oxides alone it was hardly better than predicting no change. Barriers for electrons failed the same check (1.6 eV off, no better than no change), and oxynitrides, the interface's own dipole and the other properties are unchecked.", "properties": {"barrier for holes": {"bar": "missed, with an error in a change of 0.63 eV, where 0.5 was allowed and predicting no change gives 1.03", "least_change_taken_as_resolved": "0.65 eV"}}, "failed": {"barrier for electrons": "an error in a change of 1.63 eV, against a bar of 0.50 and 1.60 for predicting no change"}}, "known_limit": "Against 12 measured cases on GaN and SiC, ten of this method's conduction edges were within about 0.8 eV, as often high as low. MgO's was about 3 eV too low, and that of an oxide of Al and Ti 1.5 eV too high. So a change in the barrier for electrons between insulators was no better than predicting none.", "caveats": ["By our own rule, a cell is partly crystallised if its cations' strongest Bragg peak is over half a perfect crystal's. Glassy ones have 0.15 to 0.4 of it, and some lie between.", "The hybrid's gaps of these glasses can miss those of real films by about 2 eV either way. Silica's is 9.9 eV against a measured 8.9 (Afanas'ev and Stesmans, 2000), and MgO's barriers on GaN are 2.3 eV for holes and 0.1 for electrons, against a measured 1.2 and 2.8 (Supardan and colleagues, 2019)."], "against_photoemission": "This very pair wasn't compared. In the check's SiO₂ on GaN, the barrier for holes is within 0.1 eV of the median of 2 series of measurements (whose values span 1.2 eV). Nitrogen moves the valence edge, and this design may miss by another amount.", "quench_ps": 13.8, "partly_crystallised": false, "strongest_bragg_peak_of_the_cations": 0.242, "barriers_ev": {"electrons": 3.372, "holes": 0.012}, "r2scan_gap_at_one_k_point_ev": 0.326, "largest_force_left_ev_angstrom": 0.188, "structure_from_learned_potential": {"lattice_angstrom": [[9.567, 5.524, 0.0], [-9.567, 5.524, 0.0], [0.0, 0.0, 47.516]], "sites_fractional": [["Ga", 0.9972, 0.4965, 0.5919], ["Ga", 0.1688, 0.8335, 0.5894], ["Ga", 0.0013, 0.0036, 0.5874], ["Ga", 0.1709, 0.3418, 0.5901], ["Ga", 0.3368, 0.6731, 0.5916], ["Ga", 0.3295, 0.1666, 0.5888], ["Ga", 0.4954, 0.5017, 0.5908], ["Ga", 0.6711, 0.8425, 0.5911], ["Ga", 0.5024, 0.0083, 0.5905], ["Ga", 0.6614, 0.3327, 0.5891], ["Ga", 0.8311, 0.6685, 0.5864], ["Ga", 0.8437, 0.173, 0.5899], ["N", 0.163, 0.6647, 0.5778], ["N", 0.3341, 0.0007, 0.5761], ["N", 0.1642, 0.1714, 0.5762], ["N", 0.3374, 0.5076, 0.5759], ["N", 0.5055, 0.8422, 0.5779], ["N", 0.4952, 0.3362, 0.5766], ["N", 0.6651, 0.6707, 0.5782], ["N", 0.8355, 0.0035, 0.5763], ["N", 0.6734, 0.171, 0.5771], ["N", 0.8316, 0.5019, 0.578], ["N", 0.9993, 0.8335, 0.5764], ["N", 0.0049, 0.3401, 0.5759], ["Ga", 0.1663, 0.6655, 0.5363], ["Ga", 0.3339, 0.0, 0.5353], ["Ga", 0.1667, 0.1683, 0.5352], ["Ga", 0.3338, 0.501, 0.5356], ["Ga", 0.5002, 0.8342, 0.5363], ["Ga", 0.499, 0.334, 0.5355], ["Ga", 0.665, 0.667, 0.5356], ["Ga", 0.8331, 0.0006, 0.5352], ["Ga", 0.6676, 0.1665, 0.5359], ["Ga", 0.8338, 0.4994, 0.5356], ["Ga", 0.0008, 0.8337, 0.5348], ["Ga", 0.0012, 0.3345, 0.5355], ["N", 0.0, 0.5, 0.5224], ["N", 0.1667, 0.8333, 0.5224], ["N", 0.0, 0.0, 0.5224], ["N", 0.1667, 0.3333, 0.5224], ["N", 0.3333, 0.6667, 0.5224], ["N", 0.3333, 0.1667, 0.5224], ["N", 0.5, 0.5, 0.5224], ["N", 0.6667, 0.8333, 0.5224], ["N", 0.5, 0.0, 0.5224], ["N", 0.6667, 0.3333, 0.5224], ["N", 0.8333, 0.6667, 0.5224], ["N", 0.8333, 0.1667, 0.5224], ["Ga", 0.0, 0.5, 0.4812], ["Ga", 0.1667, 0.8333, 0.4812], ["Ga", 0.0, 0.0, 0.4812], ["Ga", 0.1667, 0.3333, 0.4812], ["Ga", 0.3333, 0.6667, 0.4812], ["Ga", 0.3333, 0.1667, 0.4812], ["Ga", 0.5, 0.5, 0.4812], ["Ga", 0.6667, 0.8333, 0.4812], ["Ga", 0.5, 0.0, 0.4812], ["Ga", 0.6667, 0.3333, 0.4812], ["Ga", 0.8333, 0.6667, 0.4812], ["Ga", 0.8333, 0.1667, 0.4812], ["N", 0.1667, 0.6667, 0.4677], ["N", 0.3333, 1.0, 0.4677], ["N", 0.1667, 0.1667, 0.4677], ["N", 0.3333, 0.5, 0.4677], ["N", 0.5, 0.8333, 0.4677], ["N", 0.5, 0.3333, 0.4677], ["N", 0.6667, 0.6667, 0.4677], ["N", 0.8333, 1.0, 0.4677], ["N", 0.6667, 0.1667, 0.4677], ["N", 0.8333, 0.5, 0.4677], ["N", 0.0, 0.8333, 0.4677], ["N", 1.0, 0.3333, 0.4677], ["Ga", 0.1667, 0.6667, 0.4265], ["Ga", 0.3333, 1.0, 0.4265], ["Ga", 0.1667, 0.1667, 0.4265], ["Ga", 0.3333, 0.5, 0.4265], ["Ga", 0.5, 0.8333, 0.4265], ["Ga", 0.5, 0.3333, 0.4265], ["Ga", 0.6667, 0.6667, 0.4265], ["Ga", 0.8333, 1.0, 0.4265], ["Ga", 0.6667, 0.1667, 0.4265], ["Ga", 0.8333, 0.5, 0.4265], ["Ga", 0.0, 0.8333, 0.4265], ["Ga", 1.0, 0.3333, 0.4265], ["N", 0.0, 0.5, 0.413], ["N", 0.1667, 0.8333, 0.413], ["N", 0.0, 0.0, 0.413], ["N", 0.1667, 0.3333, 0.413], ["N", 0.3333, 0.6667, 0.413], ["N", 0.3333, 0.1667, 0.413], ["N", 0.5, 0.5, 0.413], ["N", 0.6667, 0.8333, 0.413], ["N", 0.5, 0.0, 0.413], ["N", 0.6667, 0.3333, 0.413], ["N", 0.8333, 0.6667, 0.413], ["N", 0.8333, 0.1667, 0.413], ["Ga", 0.0, 0.5, 0.3719], ["Ga", 0.1667, 0.8333, 0.3719], ["Ga", 0.0, 0.0, 0.3719], ["Ga", 0.1667, 0.3333, 0.3719], ["Ga", 0.3333, 0.6667, 0.3719], ["Ga", 0.3333, 0.1667, 0.3719], ["Ga", 0.5, 0.5, 0.3719], ["Ga", 0.6667, 0.8333, 0.3719], ["Ga", 0.5, 0.0, 0.3719], ["Ga", 0.6667, 0.3333, 0.3719], ["Ga", 0.8333, 0.6667, 0.3719], ["Ga", 0.8333, 0.1667, 0.3719], ["N", 0.1667, 0.6667, 0.3584], ["N", 0.3333, 1.0, 0.3584], ["N", 0.1667, 0.1667, 0.3584], ["N", 0.3333, 0.5, 0.3584], ["N", 0.5, 0.8333, 0.3584], ["N", 0.5, 0.3333, 0.3584], ["N", 0.6667, 0.6667, 0.3584], ["N", 0.8333, 1.0, 0.3584], ["N", 0.6667, 0.1667, 0.3584], ["N", 0.8333, 0.5, 0.3584], ["N", 0.0, 0.8333, 0.3584], ["N", 1.0, 0.3333, 0.3584], ["H", 0.3333, 1.0, 0.3369], ["H", 0.1667, 0.1667, 0.3369], ["H", 0.3333, 0.5, 0.3369], ["H", 0.5, 0.8333, 0.3369], ["H", 0.6667, 0.6667, 0.3369], ["H", 0.6667, 0.1667, 0.3369], ["H", 0.8333, 0.5, 0.3369], ["H", 0.0, 0.8333, 0.3369], ["H", 1.0, 0.3333, 0.3369], ["Ga", 0.0094, 0.5158, 0.0008], ["Ga", 0.1565, 0.8192, 0.9992], ["Ga", 0.0102, 0.9921, 0.9996], ["Ga", 0.1905, 0.3381, 0.9962], ["Ga", 0.3308, 0.6587, 0.0014], ["Ga", 0.3372, 0.1654, 0.0031], ["Ga", 0.5149, 0.507, 0.9995], ["Ga", 0.671, 0.8288, 0.9978], ["Ga", 0.503, 0.992, 0.0017], ["Ga", 0.658, 0.3241, 0.0012], ["Ga", 0.8352, 0.6658, 0.0014], ["Ga", 0.838, 0.1731, 0.9996], ["N", 0.1748, 0.6686, 0.017], ["N", 0.3314, 0.9924, 0.0111], ["N", 0.1688, 0.1657, 0.0133], ["N", 0.3436, 0.4997, 0.0135], ["N", 0.5027, 0.8256, 0.013], ["N", 0.4986, 0.3336, 0.015], ["N", 0.6729, 0.6703, 0.0153], ["N", 0.8412, 0.0031, 0.0094], ["N", 0.6703, 0.1624, 0.0147], ["N", 0.8308, 0.4924, 0.0122], ["N", 0.0014, 0.8273, 0.0156], ["N", 0.0125, 0.3406, 0.0088], ["Ga", 0.1681, 0.6674, 0.0564], ["Ga", 0.3322, 0.9977, 0.0544], ["Ga", 0.1663, 0.1671, 0.0546], ["Ga", 0.3348, 0.4996, 0.0543], ["Ga", 0.5004, 0.8311, 0.0544], ["Ga", 0.4999, 0.3346, 0.0555], ["Ga", 0.6669, 0.6671, 0.0551], ["Ga", 0.8339, 0.9995, 0.0535], ["Ga", 0.6674, 0.1663, 0.0553], ["Ga", 0.833, 0.4993, 0.0544], ["Ga", 0.0004, 0.8325, 0.0555], ["Ga", 0.0029, 0.3349, 0.0534], ["N", 0.0, 0.5, 0.0681], ["N", 0.1667, 0.8333, 0.0681], ["N", 0.0, 0.0, 0.0681], ["N", 0.1667, 0.3333, 0.0681], ["N", 0.3333, 0.6667, 0.0681], ["N", 0.3333, 0.1667, 0.0681], ["N", 0.5, 0.5, 0.0681], ["N", 0.6667, 0.8333, 0.0681], ["N", 0.5, 0.0, 0.0681], ["N", 0.6667, 0.3333, 0.0681], ["N", 0.8333, 0.6667, 0.0681], ["N", 0.8333, 0.1667, 0.0681], ["Ga", 0.0, 0.5, 0.1093], ["Ga", 0.1667, 0.8333, 0.1093], ["Ga", 0.0, 0.0, 0.1093], ["Ga", 0.1667, 0.3333, 0.1093], ["Ga", 0.3333, 0.6667, 0.1093], ["Ga", 0.3333, 0.1667, 0.1093], ["Ga", 0.5, 0.5, 0.1093], ["Ga", 0.6667, 0.8333, 0.1093], ["Ga", 0.5, 0.0, 0.1093], ["Ga", 0.6667, 0.3333, 0.1093], ["Ga", 0.8333, 0.6667, 0.1093], ["Ga", 0.8333, 0.1667, 0.1093], ["N", 0.1667, 0.6667, 0.1228], ["N", 0.3333, 1.0, 0.1228], ["N", 0.1667, 0.1667, 0.1228], ["N", 0.3333, 0.5, 0.1228], ["N", 0.5, 0.8333, 0.1228], ["N", 0.5, 0.3333, 0.1228], ["N", 0.6667, 0.6667, 0.1228], ["N", 0.8333, 1.0, 0.1228], ["N", 0.6667, 0.1667, 0.1228], ["N", 0.8333, 0.5, 0.1228], ["N", 0.0, 0.8333, 0.1228], ["N", 1.0, 0.3333, 0.1228], ["Ga", 0.1667, 0.6667, 0.164], ["Ga", 0.3333, 1.0, 0.164], ["Ga", 0.1667, 0.1667, 0.164], ["Ga", 0.3333, 0.5, 0.164], ["Ga", 0.5, 0.8333, 0.164], ["Ga", 0.5, 0.3333, 0.164], ["Ga", 0.6667, 0.6667, 0.164], ["Ga", 0.8333, 1.0, 0.164], ["Ga", 0.6667, 0.1667, 0.164], ["Ga", 0.8333, 0.5, 0.164], ["Ga", 0.0, 0.8333, 0.164], ["Ga", 1.0, 0.3333, 0.164], ["N", 0.0, 0.5, 0.1774], ["N", 0.1667, 0.8333, 0.1774], ["N", 0.0, 0.0, 0.1774], ["N", 0.1667, 0.3333, 0.1774], ["N", 0.3333, 0.6667, 0.1774], ["N", 0.3333, 0.1667, 0.1774], ["N", 0.5, 0.5, 0.1774], ["N", 0.6667, 0.8333, 0.1774], ["N", 0.5, 0.0, 0.1774], ["N", 0.6667, 0.3333, 0.1774], ["N", 0.8333, 0.6667, 0.1774], ["N", 0.8333, 0.1667, 0.1774], ["Ga", 0.0, 0.5, 0.2186], ["Ga", 0.1667, 0.8333, 0.2186], ["Ga", 0.0, 0.0, 0.2186], ["Ga", 0.1667, 0.3333, 0.2186], ["Ga", 0.3333, 0.6667, 0.2186], ["Ga", 0.3333, 0.1667, 0.2186], ["Ga", 0.5, 0.5, 0.2186], ["Ga", 0.6667, 0.8333, 0.2186], ["Ga", 0.5, 0.0, 0.2186], ["Ga", 0.6667, 0.3333, 0.2186], ["Ga", 0.8333, 0.6667, 0.2186], ["Ga", 0.8333, 0.1667, 0.2186], ["N", 0.1667, 0.6667, 0.2321], ["N", 0.3333, 1.0, 0.2321], ["N", 0.1667, 0.1667, 0.2321], ["N", 0.3333, 0.5, 0.2321], ["N", 0.5, 0.8333, 0.2321], ["N", 0.5, 0.3333, 0.2321], ["N", 0.6667, 0.6667, 0.2321], ["N", 0.8333, 1.0, 0.2321], ["N", 0.6667, 0.1667, 0.2321], ["N", 0.8333, 0.5, 0.2321], ["N", 0.0, 0.8333, 0.2321], ["N", 1.0, 0.3333, 0.2321], ["H", 0.3333, 1.0, 0.2536], ["H", 0.1667, 0.1667, 0.2536], ["H", 0.3333, 0.5, 0.2536], ["H", 0.5, 0.8333, 0.2536], ["H", 0.6667, 0.6667, 0.2536], ["H", 0.6667, 0.1667, 0.2536], ["H", 0.8333, 0.5, 0.2536], ["H", 0.0, 0.8333, 0.2536], ["H", 1.0, 0.3333, 0.2536], ["Si", 0.6236, 0.5814, 0.6541], ["O", 0.8627, 0.5478, 0.8138], ["Sr", 0.4722, 0.7763, 0.9289], ["O", 0.3933, 0.9311, 0.844], ["Sr", 0.6967, 0.6245, 0.7901], ["O", 0.6383, 0.467, 0.6715], ["O", 0.3831, 0.2308, 0.8324], ["O", 0.1258, 0.1108, 0.921], ["O", 0.1633, 0.3541, 0.9069], ["O", 0.5705, 0.1469, 0.8113], ["O", 0.5359, 0.9851, 0.9633], ["O", 0.9067, 0.1973, 0.6268], ["Si", 0.2064, 0.5723, 0.7919], ["O", 0.0129, 0.4552, 0.9412], ["O", 0.4791, 0.4457, 0.7693], ["Si", 0.9098, 0.2907, 0.9337], ["Sr", 0.6816, 0.1801, 0.7678], ["Si", 0.7099, 0.6788, 0.9471], ["O", 0.9547, 0.4569, 0.6306], ["Si", 0.1358, 0.9776, 0.935], ["N", 0.7268, 0.2071, 0.6624], ["O", 0.1431, 0.6775, 0.8], ["O", 0.3785, 0.6819, 0.7975], ["O", 0.9497, 0.7028, 0.7696], ["O", 0.9432, 0.6226, 0.8848], ["Si", 0.4141, 0.1443, 0.9121], ["O", 0.6184, 0.3136, 0.6261], ["Si", 0.3116, 0.4592, 0.8896], ["O", 0.4788, 0.9276, 0.7713], ["O", 0.2996, 0.0216, 0.9331], ["O", 0.3496, 0.9012, 0.6865], ["N", 0.0342, 0.9141, 0.728], ["Si", 0.1964, 0.0223, 0.745], ["Si", 0.5747, 0.6896, 0.7103], ["O", 0.1015, 0.9712, 0.968], ["O", 0.2176, 0.1268, 0.7695], ["Si", 0.5768, 0.3388, 0.6941], ["N", 0.4778, 0.1845, 0.6755], ["O", 0.559, 0.2366, 0.9683], ["N", 0.1065, 0.0654, 0.8489], ["Si", 0.307, 0.5235, 0.6433], ["O", 0.419, 0.5538, 0.7212], ["O", 0.5773, 0.8356, 0.7121], ["O", 0.9554, 0.3564, 0.6806], ["Si", 0.6057, 0.1423, 0.9508], ["O", 0.8447, 0.7001, 0.9643], ["N", 0.0724, 0.6729, 0.7163], ["Si", 0.7606, 0.9528, 0.8037], ["O", 0.5274, 0.5225, 0.8291], ["O", 0.2778, 0.6159, 0.9637], ["N", 0.6715, 0.6477, 0.7311], ["Si", 0.8973, 0.7289, 0.897], ["O", 0.7799, 0.2194, 0.9582], ["Si", 0.4863, 0.3908, 0.8492], ["O", 0.6694, 0.7994, 0.9591], ["O", 0.4399, 0.2935, 0.923], ["Si", 0.8427, 0.8606, 0.6451], ["O", 0.5057, 0.0366, 0.6293], ["Si", 0.2672, 0.1725, 0.8598], ["Sr", 0.2063, 0.7267, 0.8695], ["Si", 0.0439, 0.764, 0.7398], ["O", 0.0741, 0.6709, 0.9696], ["O", 0.4899, 0.3608, 0.7183], ["O", 0.7808, 0.6893, 0.6387], ["O", 0.7976, 0.1716, 0.7214], ["Si", 0.5538, 0.0366, 0.8354], ["Sr", 0.8162, 0.4083, 0.8578], ["Si", 0.4322, 0.4147, 0.9411], ["O", 0.4936, 0.5233, 0.6314], ["O", 0.2204, 0.7063, 0.9191], ["N", 0.3307, 0.3476, 0.8681], ["O", 0.2755, 0.123, 0.6252], ["Si", 0.9973, 0.6789, 0.8015], ["O", 0.9928, 0.211, 0.9467], ["Si", 0.0397, 0.9929, 0.696], ["Sr", 0.1499, 0.3831, 0.7161], ["Sr", 0.3314, 0.7666, 0.7335], ["O", 0.322, 0.0825, 0.7215], ["O", 0.7146, 0.344, 0.7086], ["O", 0.1989, 0.8821, 0.7573], ["Sr", 0.2752, 0.3338, 0.7995], ["O", 0.1501, 0.4468, 0.8133], ["O", 0.5932, 0.6787, 0.6751], ["Si", 0.8937, 0.3063, 0.6473], ["O", 0.0372, 0.8516, 0.9147], ["Si", 0.5114, 0.8338, 0.7925], ["O", 0.6578, 0.9509, 0.8952], ["O", 0.8303, 0.0876, 0.7835], ["Si", 0.678, 0.1078, 0.8941], ["N", 0.2718, 0.3279, 0.9593], ["O", 0.648, 0.8219, 0.7802], ["O", 0.2102, 0.3771, 0.6275], ["Si", 0.1479, 0.2573, 0.9344], ["O", 0.1504, 0.8411, 0.6283], ["N", 0.5626, 0.13, 0.9157], ["Sr", 0.3068, 0.0028, 0.8039], ["O", 0.3439, 0.6049, 0.876], ["O", 0.1937, 0.5337, 0.759], ["Si", 0.1583, 0.9843, 0.6396], ["Si", 0.9803, 0.9055, 0.8386], ["O", 0.05, 0.1355, 0.7054], ["O", 0.7247, 0.8842, 0.6301], ["Si", 0.7936, 0.2624, 0.6961], ["Si", 0.1477, 0.6167, 0.9462], ["O", 0.2672, 0.5211, 0.6754], ["Sr", 0.5309, 0.8738, 0.662], ["N", 0.8442, 0.2344, 0.902], ["N", 0.8425, 0.8841, 0.8202], ["N", 0.5669, 0.5227, 0.961], ["Sr", 0.6184, 0.7302, 0.8619], ["O", 0.3369, 0.1077, 0.8818], ["O", 0.423, 0.5157, 0.9165], ["N", 0.7462, 0.7002, 0.9121], ["O", 0.0513, 0.8213, 0.8219], ["N", 0.6106, 0.9258, 0.8221], ["Si", 0.5175, 0.4956, 0.7378], ["Si", 0.5759, 0.1841, 0.647], ["Sr", 0.1275, 0.6633, 0.6669], ["O", 0.996, 0.9581, 0.6283], ["O", 0.8875, 0.9002, 0.6777], ["O", 0.8976, 0.8214, 0.8682], ["N", 0.3444, 0.6778, 0.6302], ["Sr", 0.8157, 0.9689, 0.7374], ["Si", 0.3329, 0.0373, 0.6894], ["O", 0.61, 0.3992, 0.8667], ["Sr", 0.9184, 0.0405, 0.8913], ["O", 0.656, 0.1353, 0.8611], ["N", 0.1692, 0.997, 0.6748]]}, "structure_after_r2scan": {"lattice_angstrom": [[9.567, 5.524, 0.0], [-9.567, 5.524, 0.0], [0.0, 0.0, 47.516]], "sites_fractional": [["Ga", 0.9928, 0.4933, 0.5929], ["Ga", 0.1665, 0.8313, 0.5902], ["Ga", 0.9989, 0.0025, 0.5879], ["Ga", 0.169, 0.3407, 0.5913], ["Ga", 0.3337, 0.6686, 0.5919], ["Ga", 0.3278, 0.1647, 0.5894], ["Ga", 0.4977, 0.5001, 0.5907], ["Ga", 0.6684, 0.8397, 0.5912], ["Ga", 0.4991, 0.0049, 0.5908], ["Ga", 0.6582, 0.3294, 0.5896], ["Ga", 0.8306, 0.668, 0.5868], ["Ga", 0.8402, 0.1708, 0.5905], ["N", 0.1594, 0.662, 0.5781], ["N", 0.3314, 0.9985, 0.5762], ["N", 0.1624, 0.1709, 0.5766], ["N", 0.3359, 0.5036, 0.5765], ["N", 0.5022, 0.8385, 0.578], ["N", 0.4932, 0.3325, 0.5763], ["N", 0.6658, 0.6709, 0.5774], ["N", 0.8336, 0.0021, 0.5765], ["N", 0.6704, 0.1679, 0.5771], ["N", 0.8286, 0.4997, 0.5781], ["N", 0.9984, 0.8335, 0.5764], ["N", 0.0028, 0.3381, 0.5765], ["Ga", 0.1655, 0.6652, 0.5367], ["Ga", 0.3335, 0.9998, 0.5357], ["Ga", 0.1666, 0.1686, 0.5357], ["Ga", 0.3334, 0.5004, 0.5361], ["Ga", 0.4999, 0.8339, 0.5366], ["Ga", 0.4986, 0.3333, 0.5357], ["Ga", 0.6653, 0.6672, 0.5357], ["Ga", 0.8329, 0.0006, 0.5356], ["Ga", 0.6673, 0.1661, 0.5361], ["Ga", 0.8335, 0.4991, 0.5359], ["Ga", 0.0008, 0.8337, 0.5351], ["Ga", 0.0011, 0.3344, 0.536], ["N", 0.0, 0.5, 0.5224], ["N", 0.1667, 0.8333, 0.5224], ["N", 0.0, 0.0, 0.5224], ["N", 0.1667, 0.3333, 0.5224], ["N", 0.3333, 0.6667, 0.5224], ["N", 0.3333, 0.1667, 0.5224], ["N", 0.5, 0.5, 0.5224], ["N", 0.6667, 0.8333, 0.5224], ["N", 0.5, 0.0, 0.5224], ["N", 0.6667, 0.3333, 0.5224], ["N", 0.8333, 0.6667, 0.5224], ["N", 0.8333, 0.1667, 0.5224], ["Ga", 0.0, 0.5, 0.4812], ["Ga", 0.1667, 0.8333, 0.4812], ["Ga", 0.0, 0.0, 0.4812], ["Ga", 0.1667, 0.3333, 0.4812], ["Ga", 0.3333, 0.6667, 0.4812], ["Ga", 0.3333, 0.1667, 0.4812], ["Ga", 0.5, 0.5, 0.4812], ["Ga", 0.6667, 0.8333, 0.4812], ["Ga", 0.5, 0.0, 0.4812], ["Ga", 0.6667, 0.3333, 0.4812], ["Ga", 0.8333, 0.6667, 0.4812], ["Ga", 0.8333, 0.1667, 0.4812], ["N", 0.1667, 0.6667, 0.4677], ["N", 0.3333, 1.0, 0.4677], ["N", 0.1667, 0.1667, 0.4677], ["N", 0.3333, 0.5, 0.4677], ["N", 0.5, 0.8333, 0.4677], ["N", 0.5, 0.3333, 0.4677], ["N", 0.6667, 0.6667, 0.4677], ["N", 0.8333, 1.0, 0.4677], ["N", 0.6667, 0.1667, 0.4677], ["N", 0.8333, 0.5, 0.4677], ["N", 0.0, 0.8333, 0.4677], ["N", 1.0, 0.3333, 0.4677], ["Ga", 0.1667, 0.6667, 0.4265], ["Ga", 0.3333, 1.0, 0.4265], ["Ga", 0.1667, 0.1667, 0.4265], ["Ga", 0.3333, 0.5, 0.4265], ["Ga", 0.5, 0.8333, 0.4265], ["Ga", 0.5, 0.3333, 0.4265], ["Ga", 0.6667, 0.6667, 0.4265], ["Ga", 0.8333, 1.0, 0.4265], ["Ga", 0.6667, 0.1667, 0.4265], ["Ga", 0.8333, 0.5, 0.4265], ["Ga", 0.0, 0.8333, 0.4265], ["Ga", 1.0, 0.3333, 0.4265], ["N", 0.0, 0.5, 0.413], ["N", 0.1667, 0.8333, 0.413], ["N", 0.0, 0.0, 0.413], ["N", 0.1667, 0.3333, 0.413], ["N", 0.3333, 0.6667, 0.413], ["N", 0.3333, 0.1667, 0.413], ["N", 0.5, 0.5, 0.413], ["N", 0.6667, 0.8333, 0.413], ["N", 0.5, 0.0, 0.413], ["N", 0.6667, 0.3333, 0.413], ["N", 0.8333, 0.6667, 0.413], ["N", 0.8333, 0.1667, 0.413], ["Ga", 0.0, 0.5, 0.3719], ["Ga", 0.1667, 0.8333, 0.3719], ["Ga", 0.0, 0.0, 0.3719], ["Ga", 0.1667, 0.3333, 0.3719], ["Ga", 0.3333, 0.6667, 0.3719], ["Ga", 0.3333, 0.1667, 0.3719], ["Ga", 0.5, 0.5, 0.3719], ["Ga", 0.6667, 0.8333, 0.3719], ["Ga", 0.5, 0.0, 0.3719], ["Ga", 0.6667, 0.3333, 0.3719], ["Ga", 0.8333, 0.6667, 0.3719], ["Ga", 0.8333, 0.1667, 0.3719], ["N", 0.1667, 0.6667, 0.3584], ["N", 0.3333, 1.0, 0.3584], ["N", 0.1667, 0.1667, 0.3584], ["N", 0.3333, 0.5, 0.3584], ["N", 0.5, 0.8333, 0.3584], ["N", 0.5, 0.3333, 0.3584], ["N", 0.6667, 0.6667, 0.3584], ["N", 0.8333, 1.0, 0.3584], ["N", 0.6667, 0.1667, 0.3584], ["N", 0.8333, 0.5, 0.3584], ["N", 0.0, 0.8333, 0.3584], ["N", 1.0, 0.3333, 0.3584], ["H", 0.3333, 1.0, 0.3369], ["H", 0.1667, 0.1667, 0.3369], ["H", 0.3333, 0.5, 0.3369], ["H", 0.5, 0.8333, 0.3369], ["H", 0.6667, 0.6667, 0.3369], ["H", 0.6667, 0.1667, 0.3369], ["H", 0.8333, 0.5, 0.3369], ["H", 0.0, 0.8333, 0.3369], ["H", 1.0, 0.3333, 0.3369], ["Ga", 0.007, 0.516, 0.9997], ["Ga", 0.1556, 0.8212, 0.9991], ["Ga", 0.0087, 0.9929, 0.9995], ["Ga", 0.1874, 0.3372, 0.9967], ["Ga", 0.3283, 0.6599, 0.0007], ["Ga", 0.3343, 0.1652, 0.0014], ["Ga", 0.513, 0.5069, 0.9998], ["Ga", 0.6659, 0.8275, 0.9975], ["Ga", 0.5006, 0.9924, 0.0014], ["Ga", 0.654, 0.324, 0.0011], ["Ga", 0.833, 0.6684, 0.0012], ["Ga", 0.8357, 0.1736, 0.9992], ["N", 0.1714, 0.6674, 0.0167], ["N", 0.3301, 0.9936, 0.0114], ["N", 0.1675, 0.1662, 0.0137], ["N", 0.3413, 0.501, 0.0134], ["N", 0.5, 0.8263, 0.0132], ["N", 0.4953, 0.3328, 0.0152], ["N", 0.6704, 0.6711, 0.0156], ["N", 0.8382, 0.0025, 0.0093], ["N", 0.6686, 0.1632, 0.0147], ["N", 0.8286, 0.4937, 0.0116], ["N", 0.0005, 0.8286, 0.0157], ["N", 0.01, 0.3409, 0.009], ["Ga", 0.1678, 0.6673, 0.056], ["Ga", 0.332, 0.9982, 0.054], ["Ga", 0.1665, 0.1672, 0.0545], ["Ga", 0.3346, 0.5, 0.0541], ["Ga", 0.5, 0.8312, 0.0542], ["Ga", 0.4991, 0.3341, 0.0553], ["Ga", 0.6666, 0.6673, 0.0552], ["Ga", 0.8336, 0.9995, 0.0531], ["Ga", 0.6671, 0.1663, 0.0551], ["Ga", 0.8328, 0.4995, 0.054], ["Ga", 0.0003, 0.8327, 0.0554], ["Ga", 0.0027, 0.3352, 0.053], ["N", 0.0, 0.5, 0.0681], ["N", 0.1667, 0.8333, 0.0681], ["N", 0.0, 0.0, 0.0681], ["N", 0.1667, 0.3333, 0.0681], ["N", 0.3333, 0.6667, 0.0681], ["N", 0.3333, 0.1667, 0.0681], ["N", 0.5, 0.5, 0.0681], ["N", 0.6667, 0.8333, 0.0681], ["N", 0.5, 0.0, 0.0681], ["N", 0.6667, 0.3333, 0.0681], ["N", 0.8333, 0.6667, 0.0681], ["N", 0.8333, 0.1667, 0.0681], ["Ga", 0.0, 0.5, 0.1093], ["Ga", 0.1667, 0.8333, 0.1093], ["Ga", 0.0, 0.0, 0.1093], ["Ga", 0.1667, 0.3333, 0.1093], ["Ga", 0.3333, 0.6667, 0.1093], ["Ga", 0.3333, 0.1667, 0.1093], ["Ga", 0.5, 0.5, 0.1093], ["Ga", 0.6667, 0.8333, 0.1093], ["Ga", 0.5, 0.0, 0.1093], ["Ga", 0.6667, 0.3333, 0.1093], ["Ga", 0.8333, 0.6667, 0.1093], ["Ga", 0.8333, 0.1667, 0.1093], ["N", 0.1667, 0.6667, 0.1228], ["N", 0.3333, 1.0, 0.1228], ["N", 0.1667, 0.1667, 0.1228], ["N", 0.3333, 0.5, 0.1228], ["N", 0.5, 0.8333, 0.1228], ["N", 0.5, 0.3333, 0.1228], ["N", 0.6667, 0.6667, 0.1228], ["N", 0.8333, 1.0, 0.1228], ["N", 0.6667, 0.1667, 0.1228], ["N", 0.8333, 0.5, 0.1228], ["N", 0.0, 0.8333, 0.1228], ["N", 1.0, 0.3333, 0.1228], ["Ga", 0.1667, 0.6667, 0.164], ["Ga", 0.3333, 1.0, 0.164], ["Ga", 0.1667, 0.1667, 0.164], ["Ga", 0.3333, 0.5, 0.164], ["Ga", 0.5, 0.8333, 0.164], ["Ga", 0.5, 0.3333, 0.164], ["Ga", 0.6667, 0.6667, 0.164], ["Ga", 0.8333, 1.0, 0.164], ["Ga", 0.6667, 0.1667, 0.164], ["Ga", 0.8333, 0.5, 0.164], ["Ga", 0.0, 0.8333, 0.164], ["Ga", 1.0, 0.3333, 0.164], ["N", 0.0, 0.5, 0.1774], ["N", 0.1667, 0.8333, 0.1774], ["N", 0.0, 0.0, 0.1774], ["N", 0.1667, 0.3333, 0.1774], ["N", 0.3333, 0.6667, 0.1774], ["N", 0.3333, 0.1667, 0.1774], ["N", 0.5, 0.5, 0.1774], ["N", 0.6667, 0.8333, 0.1774], ["N", 0.5, 0.0, 0.1774], ["N", 0.6667, 0.3333, 0.1774], ["N", 0.8333, 0.6667, 0.1774], ["N", 0.8333, 0.1667, 0.1774], ["Ga", 0.0, 0.5, 0.2186], ["Ga", 0.1667, 0.8333, 0.2186], ["Ga", 0.0, 0.0, 0.2186], ["Ga", 0.1667, 0.3333, 0.2186], ["Ga", 0.3333, 0.6667, 0.2186], ["Ga", 0.3333, 0.1667, 0.2186], ["Ga", 0.5, 0.5, 0.2186], ["Ga", 0.6667, 0.8333, 0.2186], ["Ga", 0.5, 0.0, 0.2186], ["Ga", 0.6667, 0.3333, 0.2186], ["Ga", 0.8333, 0.6667, 0.2186], ["Ga", 0.8333, 0.1667, 0.2186], ["N", 0.1667, 0.6667, 0.2321], ["N", 0.3333, 1.0, 0.2321], ["N", 0.1667, 0.1667, 0.2321], ["N", 0.3333, 0.5, 0.2321], ["N", 0.5, 0.8333, 0.2321], ["N", 0.5, 0.3333, 0.2321], ["N", 0.6667, 0.6667, 0.2321], ["N", 0.8333, 1.0, 0.2321], ["N", 0.6667, 0.1667, 0.2321], ["N", 0.8333, 0.5, 0.2321], ["N", 0.0, 0.8333, 0.2321], ["N", 1.0, 0.3333, 0.2321], ["H", 0.3333, 1.0, 0.2536], ["H", 0.1667, 0.1667, 0.2536], ["H", 0.3333, 0.5, 0.2536], ["H", 0.5, 0.8333, 0.2536], ["H", 0.6667, 0.6667, 0.2536], ["H", 0.6667, 0.1667, 0.2536], ["H", 0.8333, 0.5, 0.2536], ["H", 0.0, 0.8333, 0.2536], ["H", 1.0, 0.3333, 0.2536], ["Si", 0.6229, 0.5744, 0.6542], ["O", 0.8411, 0.5504, 0.8135], ["Sr", 0.4632, 0.7794, 0.9257], ["O", 0.3797, 0.9323, 0.8431], ["Sr", 0.6672, 0.6137, 0.7886], ["O", 0.6421, 0.4625, 0.6721], ["O", 0.3828, 0.2549, 0.8309], ["O", 0.114, 0.1108, 0.9208], ["O", 0.158, 0.3593, 0.9081], ["O", 0.5584, 0.1535, 0.8118], ["O", 0.5287, 0.9845, 0.9631], ["O", 0.8922, 0.1902, 0.6277], ["Si", 0.1926, 0.5795, 0.7961], ["O", 0.0037, 0.458, 0.9444], ["O", 0.4512, 0.4264, 0.768], ["Si", 0.9033, 0.2956, 0.9342], ["Sr", 0.6883, 0.1928, 0.7698], ["Si", 0.7015, 0.6808, 0.9472], ["O", 0.9426, 0.449, 0.6312], ["Si", 0.1303, 0.9812, 0.935], ["N", 0.7099, 0.1926, 0.6634], ["O", 0.1152, 0.6736, 0.7951], ["O", 0.3612, 0.7044, 0.7911], ["O", 0.9265, 0.7156, 0.7704], ["O", 0.9315, 0.6245, 0.8849], ["Si", 0.41, 0.1472, 0.9111], ["O", 0.611, 0.3009, 0.626], ["Si", 0.309, 0.4664, 0.8913], ["O", 0.494, 0.949, 0.7684], ["O", 0.2925, 0.023, 0.9309], ["O", 0.3332, 0.8956, 0.6877], ["N", 0.0185, 0.9131, 0.7279], ["Si", 0.1787, 0.0241, 0.745], ["Si", 0.5506, 0.6752, 0.7097], ["O", 0.1119, 0.9852, 0.9687], ["O", 0.1964, 0.1304, 0.7689], ["Si", 0.5628, 0.3305, 0.6938], ["N", 0.4624, 0.1769, 0.6751], ["O", 0.5468, 0.2305, 0.9692], ["N", 0.1118, 0.0738, 0.847], ["Si", 0.2544, 0.5219, 0.6457], ["O", 0.3916, 0.5404, 0.7202], ["O", 0.5556, 0.8223, 0.7114], ["O", 0.9341, 0.3495, 0.6816], ["Si", 0.5975, 0.1416, 0.9506], ["O", 0.8406, 0.7204, 0.9654], ["N", 0.0587, 0.6609, 0.7219], ["Si", 0.7539, 0.9557, 0.8051], ["O", 0.4776, 0.5354, 0.8235], ["O", 0.274, 0.6239, 0.9632], ["N", 0.6436, 0.6349, 0.7317], ["Si", 0.8935, 0.7347, 0.8982], ["O", 0.7716, 0.2208, 0.9583], ["Si", 0.4636, 0.4189, 0.8452], ["O", 0.6473, 0.791, 0.9592], ["O", 0.4373, 0.2953, 0.9231], ["Si", 0.8343, 0.8605, 0.6457], ["O", 0.4916, 0.025, 0.6294], ["Si", 0.2705, 0.1865, 0.8586], ["Sr", 0.1931, 0.6999, 0.8648], ["Si", 0.0292, 0.7643, 0.7415], ["O", 0.073, 0.681, 0.9694], ["O", 0.4694, 0.3537, 0.716], ["O", 0.7842, 0.6921, 0.6411], ["O", 0.7894, 0.1649, 0.7225], ["Si", 0.5411, 0.0401, 0.8353], ["Sr", 0.7836, 0.4196, 0.8583], ["Si", 0.4292, 0.4136, 0.9419], ["O", 0.5151, 0.5133, 0.6287], ["O", 0.2068, 0.7003, 0.9174], ["N", 0.3182, 0.3564, 0.8679], ["O", 0.2672, 0.1194, 0.6254], ["Si", 0.9755, 0.6817, 0.801], ["O", 0.9872, 0.2167, 0.9474], ["Si", 0.0279, 0.9954, 0.6963], ["Sr", 0.1186, 0.3793, 0.7196], ["Sr", 0.3177, 0.7705, 0.736], ["O", 0.3055, 0.0799, 0.7217], ["O", 0.6913, 0.3247, 0.7101], ["O", 0.1838, 0.8881, 0.7587], ["Sr", 0.2427, 0.3377, 0.7977], ["O", 0.1644, 0.5064, 0.8259], ["O", 0.5734, 0.6602, 0.6748], ["Si", 0.8765, 0.2979, 0.6484], ["O", 0.028, 0.8454, 0.9181], ["Si", 0.5086, 0.8484, 0.7909], ["O", 0.664, 0.9627, 0.8949], ["O", 0.8297, 0.0891, 0.7846], ["Si", 0.6756, 0.1151, 0.8938], ["N", 0.2668, 0.3244, 0.96], ["O", 0.6424, 0.824, 0.7814], ["O", 0.1913, 0.3758, 0.6295], ["Si", 0.1412, 0.2585, 0.935], ["O", 0.1402, 0.8386, 0.6285], ["N", 0.5583, 0.1341, 0.9157], ["Sr", 0.2941, 0.0187, 0.8045], ["O", 0.3533, 0.6181, 0.8793], ["O", 0.163, 0.4789, 0.7692], ["Si", 0.148, 0.9816, 0.6399], ["Si", 0.9778, 0.911, 0.8396], ["O", 0.0457, 0.1415, 0.7049], ["O", 0.7129, 0.8763, 0.6301], ["Si", 0.775, 0.249, 0.6971], ["Si", 0.1416, 0.6218, 0.9458], ["O", 0.2169, 0.5271, 0.6773], ["Sr", 0.5105, 0.8609, 0.6627], ["N", 0.8398, 0.2465, 0.9021], ["N", 0.8339, 0.893, 0.8242], ["N", 0.5667, 0.5189, 0.9617], ["Sr", 0.6295, 0.7282, 0.8634], ["O", 0.347, 0.1265, 0.8798], ["O", 0.4173, 0.5153, 0.9184], ["N", 0.7388, 0.6986, 0.9128], ["O", 0.0391, 0.8202, 0.8226], ["N", 0.6006, 0.9333, 0.8214], ["Si", 0.4903, 0.4809, 0.7369], ["Si", 0.5614, 0.1719, 0.6474], ["Sr", 0.0891, 0.6667, 0.6728], ["O", 0.9872, 0.9584, 0.6286], ["O", 0.8747, 0.9048, 0.6781], ["O", 0.9068, 0.8398, 0.8709], ["N", 0.3311, 0.6744, 0.6303], ["Sr", 0.7935, 0.9551, 0.7382], ["Si", 0.3177, 0.0325, 0.6899], ["O", 0.6075, 0.4759, 0.8613], ["Sr", 0.9299, 0.0774, 0.8852], ["O", 0.6428, 0.1411, 0.8614], ["N", 0.1534, 0.9896, 0.675]]}, "definitions": "The barrier for holes is the channel's valence edge less the insulator's, and that for electrons is the insulator's conduction edge less the channel's. By our own rule, the glass's valence edge passes over one filled level for every 20 anions, which in oxides usually puts it 0.2 to 0.7 eV under the highest, and with nitrogen can put it further. Its conduction edge passes over up to as many empty levels that are spread over fewer than ten atoms.", "run_times": ["r²SCAN and HSE06 on the channel's crystal (4 atoms): 11 s on 16 vCPUs (Intel Xeon).", "melt, quench and vibrations of the glass with PET-MAD, 6 runs (117 atoms): 1,943 to 2,346 s each on 4 vCPUs (AMD EPYC).", "r²SCAN relaxation of the glass in the DFT code, 6 runs (117 atoms): 270 to 652 s each on 16 vCPUs (AMD EPYC, Intel Xeon).", "levels of the glass in the DFT code, once with HSE06 and twice with dielectric-dependent PBE0, 6 runs (117 atoms): 281 to 407 s each on 16 vCPUs (Intel Xeon).", "melt and quench of the insulator on the channel with PET-MAD, 10 runs (296 atoms): 750 to 1,705 s each on 16 vCPUs (AMD EPYC, Intel Xeon).", "r²SCAN relaxation of the stack in the DFT code, 10 runs (386 atoms): 484 to 1,129 s each on 16 vCPUs (Intel Xeon)."]}